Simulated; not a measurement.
{"formula": "C20H19Br", "space_group": "Pc", "property": "band gap", "method": {"name": "HSE06, without phonons or spin–orbit coupling, but for the values that name the coupling", "program": "dft", "known_error": ""}, "notes": ["HSE06's band edges were sought on its k-mesh, at points where the ground state's bands lie at or near their edges, and where its own levels pointed to a narrower gap. So a place that symmetry doesn't fix is usually taken from those bands, and is only rough.", "Coordinates of k are in the reciprocal axes of the conventional cell."], "values": {"band_gap_eV": 3.83, "gap_type": "indirect, but nearly direct", "valence_top_at": "near k = (0.01, 0, −0.42)", "conduction_bottom_at": "Γ", "least_direct_gap_eV": 3.85, "least_direct_gap_at": "Γ", "band_gap_with_spin_orbit_eV": 3.83}, "structure": {"cell": {"a": 5.882, "b": 15.719, "c": 9.314, "beta": 120.54}, "sites": [["C", "2a", 0, 0.0184, 0], ["C", "2a", -0.0049, 0.2654, 0.4173], ["C", "2a", 0.1017, 0.0976, 0.9531], ["C", "2a", 0.1904, 0.1325, 0.5705], ["C", "2a", 0.2082, 0.0475, 0.5867], ["C", "2a", 0.3156, 0.4384, 0.6739], ["C", "2a", 0.3417, 0.3865, 0.8021], ["C", "2a", 0.4754, 0.4276, 0.6056], ["C", "2a", 0.4873, 0.2133, 0.3196], ["C", "2a", 0.5257, 0.3209, 0.8594], ["C", "2a", 0.5267, 0.2912, 0.2647], ["C", "2a", 0.6584, 0.362, 0.6644], ["C", "2a", 0.6862, 0.3061, 0.7902], ["C", "2a", 0.6991, 0.1607, 0.4201], ["C", "2a", 0.7711, 0.1425, 0.0227], ["C", "2a", 0.7827, 0.3177, 0.3161], ["C", "2a", 0.872, 0.236, 0.8344], ["C", "2a", 0.8935, 0.0572, 0.1066], ["C", "2a", 0.9105, 0.1673, 0.9303], ["C", "2a", 0.9577, 0.1849, 0.4675], ["H", "2a", 0.0579, 0.0676, 0.2337], ["H", "2a", 0.1216, 0.0886, 0.8437], ["H", "2a", 0.1943, 0.2864, 0.458], ["H", "2a", 0.2177, 0.3961, 0.8558], ["H", "2a", 0.2985, 0.1132, 0.0584], ["H", "2a", 0.2894, 0.1939, 0.2855], ["H", "2a", 0.3735, 0.1682, 0.6394], ["H", "2a", 0.4033, 0.0217, 0.6735], ["H", "2a", 0.3596, 0.3315, 0.186], ["H", "2a", 0.4553, 0.4684, 0.5061], ["H", "2a", 0.5411, 0.2814, 0.9589], ["H", "2a", 0.5591, 0.1359, 0.9338], ["H", "2a", 0.6635, 0.1021, 0.4666], ["H", "2a", 0.7532, 0.0153, 0.1158], ["H", "2a", 0.7794, 0.3524, 0.6086], ["H", "2a", 0.7906, 0.1902, 0.1137], ["H", "2a", 0.8173, 0.3794, 0.2783], ["H", "2a", 0.8338, 0.0083, 0.3865], ["H", "2a", 0.9873, 0.2387, 0.7729], ["Br", "2a", 0.0464, 0.477, 0.0841]], "relaxed_in": "r²SCAN+rVV10", "starting_structure": "a measured one from the Crystallography Open Database"}, "ground_state": {"method": "r²SCAN+rVV10", "program": "dft", "energy_above_hull_meV_per_atom": 152, "band_gap_eV": 3.1, "magnetic_order": "none"}, "notes_on_the_results": {"notes": ["Spin–orbit coupling doesn't change the gap in r²SCAN on this structure, and so is taken not to change HSE06's.", "The remaining notes are on the crystal's structure and ground state.", "Its volume ends 6% smaller than in the measured structure from which it began. The calculation leaves out thermal and zero-point expansion."]}, "run_times": {"this_property": ["HSE06 single point with band energies (80 atoms, 8 k-points, bands at 6 k-points): 34 s on 32 vCPUs (AMD EPYC).", "r²SCAN single point, 2 runs (80 atoms): 11 s (12 k-points) and 62 s (56 k-points) on 16 vCPUs.", "r²SCAN single point with band energies, 3 runs (80 atoms, 12 k-points): from 18 s (bands at 10 k-points) to 60 s (bands at 46 k-points) on 16 vCPUs, summing to 2.0 min.", "r²SCAN+SOC single point with band energies (80 atoms, 12 k-points, with a search for the band edges over many further k-points): 2.9 min on 16 vCPUs (AMD EPYC).", "Together these used 2.0 vCPU-hours.", "Of these, the runs added for a study of the band edges with spin–orbit coupling (methods run: r²SCAN, r²SCAN+SOC) used 99 vCPU-minutes.", "A calculation may also rest on runs that weren't added for it."]}}